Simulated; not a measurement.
{"step": "IrO(hfac)* → IrO* + hfac*", "abbreviations": {"hfac": "hexafluoroacetylacetonate, C5HO2F6"}, "face": "Ir(211)", "about": "Part of a network of reactions for the thermal atomic layer deposition of Ir on itself. The slab was cut from the crystal at rev-vdW-DF2's lattice (a = 3.859 Å), and is 8.5 Å thick, with its lowest 50% of atoms held. It has (111) terraces three atoms wide, between (100) steps. In rev-vdW-DF2's tests of this slab with Cl, CO and an adatom, a finer k-mesh than the energies' moved an energy of adsorption by up to 0.008 eV (0.4%), a wider cell (where the site was the same) by 0.009 eV (0.5%), and more held layers by 0.02 eV (1.2%), where the percentages are of those energies' mean size.", "method": "Plane-wave PAW DFT in our DFT code. rev-vdW-DF2 made the structures and vibrations, from starts that learned potentials proposed, and r²SCAN+rVV10, optB88-vdW and RPBE are single points on those structures. optB88-vdW is close kin to rev-vdW-DF2, so their agreement shows little, and RPBE has no dispersion, so it binds large fragments too weakly. A star marks what is adsorbed. Each fragment is alone in its cell on a clean face, where a film that grows is crowded and rough. Energies are electronic, with no zero-point energy unless they say so. The slab is Ir120, with its lowest 60 atoms held, in a cell of 1.82 nm² by 27.5 Å, with a dipole correction. Its k-mesh is 2×2 shifted for structures and 2×2 shifted for energies, which are extrapolated from a Gaussian smearing of 0.2 eV. Each energy had a search for lower electronic states. rev-vdW-DF2's also tested for a magnet, and the other methods have spin only where it found one. Wavenumbers are with the slab held still, so by the reduced mass the stretch of a bond to one of its atoms is too low, by up to about half where that atom is much the lighter. Reactants and products are each at their lowest found, and apart, from runs that aren't among those timed here. Atoms count as bonded within 1.22 times the sum of their covalent radii plus 0.1 Å, and hollows of different stacking aren't told apart.", "search": "The learned potential PET-MAD began 32 scans, and refined the lowest, which it also tried at 24 other places. Another learned potential climbed from 32 copies of the lowest tops. DFT tried 3 of the lowest paths, and a lower one may exist. Moves between sites and conformers are taken to be faster than the step. One calculator jumped between all these structures, which is the likely cause of any warning on its trajectory's energy.", "known_errors": ["Against 15 barriers of small molecules on Ru, Rh, Ir and NiAl, derived from measurements (three are those of functionals that match molecular beams, one of them RPBE), the mean absolute error was 0.41 eV (46% of the mean size) in rev-vdW-DF2, 0.50 (55%) in r²SCAN+rVV10, 0.35 (39%) in optB88-vdW and 0.16 (18%) in RPBE. On average rev-vdW-DF2 put the 7 from the gas 0.56 eV (77%) too low, the 5 splittings on the surface 0.29 eV (31%) too low and the 3 recombinations 0.28 eV (22%) too high. In rev-vdW-DF2, 29 differences between them of over 0.2 eV (0.87 on average) were 58% off, and 86% had the right sign. So rev-vdW-DF2 missed our pass mark (0.2 eV and 25%, with differences under 50% off and 85% right in sign). RPBE met it. Trends between faces are barely tested. No measured case had a halogen, a precursor or a large ligand, or was on Mo or a silicide.", "In all 26 whole reactions that were checked against tabulated enthalpies (of metal halides, carbonyls and RuO₄), all four methods put the way from the gaseous precursor to the film too far uphill, by a mean 1.6 to 1.9 eV a molecule (47% to 57% of the mean size). Their spread doesn't show this error, and how it's shared among the steps is unknown.", "A random 162 steps were searched again on PET-MAD alone, about three times as hard and from another seed. In rev-vdW-DF2 its top was over 0.1 eV lower (about 14% of a typical barrier) in 24, and that much higher in 11. Only 10 of the lower ones were converged saddles that lead to the products, and those were at most 0.5 eV lower.", "As a test of the program alone, VASP made r²SCAN+rVV10 single points on the same structures for 1099 steps of smaller fragments without spin. Its barriers differed from our DFT code's by a mean 0.004 eV (0.6% of their mean size), and by at most 0.03."], "outcome": "The top is a saddle that was converged on DFT's forces, with a negative curvature along its mode. DFT relaxations from its two sides gave the structures before and after it. Those could stop at 0.05 eV/Å, so either may be a shelf and no true minimum. The saddle's mode hardly changes the reacting Ir–O distance, so it's mainly another motion, such as a turn, a slide or an approach to the slab.", "top_above_the_reactants_eV": {"rev-vdW-DF2": 0.54, "r²SCAN+rVV10": 0.59, "optB88-vdW": 0.52, "RPBE": 0.42, "range": "0.17 eV, 33% of their mean size (0.07 eV without RPBE)"}, "reaction_energy_eV": {"rev-vdW-DF2": -0.76, "r²SCAN+rVV10": -0.74, "optB88-vdW": -0.68, "RPBE": -1.07, "range": "0.39 eV, 48% of their mean size (0.08 eV without RPBE)", "signs": "agree"}, "rates": {"about": "By transition-state theory, at kT/h over the highest in free energy of the top and the two sides, with no tunnelling, diffusion or count of equivalent paths. Where two fragments meet, a constant is per site, and is to be multiplied by both coverages. The adsorbate's atoms vibrate harmonically on a rigid slab, with imaginary modes and those under 50 cm⁻¹ raised to that, which understates the entropy of what is loosely bound.", "°C": [200, 300, 400], "forward": {"rev-vdW-DF2_zero_point_change_to_the_top_eV": 0.0, "rev-vdW-DF2_prefactor_over_the_top_at_300_°C_per_s": "7.2e+12", "log10_rate_constant_per_s": {"rev-vdW-DF2": [7.1, 8.1, 8.9], "r²SCAN+rVV10": [6.6, 7.7, 8.5], "optB88-vdW": [7.3, 8.3, 9.0], "RPBE": [8.4, 9.2, 9.7], "range": [1.8, 1.5, 1.2], "range_without_RPBE": [0.7, 0.6, 0.5]}}, "backward": {"rev-vdW-DF2_zero_point_change_to_the_top_eV": -0.02, "rev-vdW-DF2_prefactor_over_the_top_at_300_°C_per_s": "1.2e+13", "log10_rate_constant_per_s": {"rev-vdW-DF2": [-0.7, 1.8, 3.5], "r²SCAN+rVV10": [-0.9, 1.6, 3.3], "optB88-vdW": [0.4, 2.6, 4.2], "RPBE": [-2.7, 0.1, 2.1], "range": [3.1, 2.5, 2.1], "range_without_RPBE": [1.3, 1.0, 0.9]}}}, "in_rev-vdW-DF2": {"apart": {"IrO(hfac)*": "Ir to 5 Ir; O to 1 Ir (×2); C to 1 Ir (×2)", "IrO*": "Ir to 5 Ir", "hfac*": "O to 1 Ir (×2); C to 1 Ir (×2)"}, "along_the_path": {"before": {"eV_against_the_top_on_the_structures_mesh": -0.53, "parting_Ir1–O3_Å": 2.22, "bonded": "Ir to 5 Ir; O to 1 Ir (×2); C to 1 Ir (×2)"}, "top": {"eV_against_the_top_on_the_structures_mesh": 0.0, "parting_Ir1–O3_Å": 2.6, "bonded": "Ir to 5 Ir; C to 1 Ir (×2); O to 1 Ir"}, "after": {"eV_against_the_top_on_the_structures_mesh": -0.44, "parting_Ir1–O3_Å": 3.93, "bonded": "Ir to 5 Ir; C to 1 Ir (×2); O to 1 Ir"}}, "at_the_top": {"bonds_to_the_slab_Å": {"Ir1–Ir(s)": [2.54, 2.6, 2.64, 2.72, 2.73], "C5–Ir(s)": [2.18], "C7–Ir(s)": [2.19], "O8–Ir(s)": [1.98]}, "own_bonds_Å": {"Ir1–O2": 1.77, "O3–C4": 1.23, "C4–C5": 1.46, "C5–C7": 1.46, "C7–O8": 1.35, "C7–C9": 1.54, "C9–F10": 1.35, "C9–F11": 1.35, "C9–F12": 1.36, "C4–C13": 1.56, "C13–F14": 1.36, "C13–F15": 1.35, "C13–F16": 1.35}, "bader_charge_e": -0.84, "bader_charges_e": {"Ir1": 0.59, "O2": -0.66, "O3": -1.07, "C4": 0.96, "C5": -0.11, "C7": 0.55, "O8": -0.94, "C9": 1.76, "F10": -0.64, "F11": -0.64, "F12": -0.61, "C13": 1.75, "F14": -0.64, "F15": -0.64, "F16": -0.61}, "work_function_eV": {"clean": 5.53, "with_it": 5.89}, "d_band_centre_of_the_bonded_atoms_when_clean_eV": -2.05, "largest_move_of_a_slab_atom_Å": 0.12, "wavenumbers_cm-1": "165i 26 32 43 49 60 65 85 88 106 119 132 139 157 198 217 225 236 295 317 383 410 412 467 491 519 537 566 623 674 698 723 773 788 825 892 989 1051 1071 1084 1112 1118 1176 1218 1239 1397 1585 3067", "structure_Å": "Ir1 0.00 0.00 0.80; O2 -0.77 -0.71 2.22; O3 1.96 0.69 2.35; C4 2.38 1.84 2.53; C5 3.72 2.34 2.25; H6 3.93 3.32 2.67; C7 4.89 1.52 1.98; O8 4.89 0.17 1.96; C9 6.21 2.06 2.55; F10 7.29 1.45 2.01; F11 6.35 3.40 2.37; F12 6.24 1.83 3.89; C13 1.39 2.88 3.15; F14 1.76 4.16 2.94; F15 0.15 2.72 2.65; F16 1.33 2.68 4.48; Ir(s) -0.15 1.49 -1.32; Ir(s) 0.40 -1.24 -1.39; Ir(s) 2.22 0.54 -0.67; Ir(s) -2.41 1.00 0.02; Ir(s) -1.87 -1.71 0.05; Ir(s) 4.13 2.36 0.11; Ir(s) 4.65 -0.36 0.07"}}, "notes": ["Whatever has over nine atoms other than H is in a wider cell than the rest. Each energy is taken against its own cell's clean slab."], "run_times": ["a search for a fragment's poses with the learned potential PET-MAD (136 atoms): 1,498 s on 16 vCPUs (AMD EPYC).", "a search for a step's saddles with the learned potential PET-MAD (136 atoms): 5,280 s on 16 vCPUs (Intel Xeon).", "rev-vdW-DF2 search for a saddle and its ends in our DFT code, with the learned potential PET-MAD choosing the steps, 2 runs (136 atoms): 2,190 to 9,471 s each on 16 vCPUs (AMD EPYC).", "rev-vdW-DF2 relaxation of a slab in our DFT code (120 atoms): 117 s on 16 vCPUs (AMD EPYC).", "rev-vdW-DF2 single point on a slab in our DFT code, with a search for lower electronic states, 3 runs (120 to 136 atoms): 104 to 782 s each on 16 vCPUs (AMD EPYC, Intel Xeon).", "r²SCAN+rVV10 single point on a slab in our DFT code, with a search for lower electronic states, 2 runs (120 to 136 atoms): 311 to 1,091 s each on 16 vCPUs (AMD EPYC, Intel Xeon).", "optB88-vdW single point on a slab in our DFT code, with a search for lower electronic states, 2 runs (120 to 136 atoms): 120 to 164 s each on 16 vCPUs (AMD EPYC, Intel Xeon).", "RPBE single point on a slab in our DFT code, with a search for lower electronic states, 2 runs (120 to 136 atoms): 76 to 125 s each on 16 vCPUs (AMD EPYC, Intel Xeon).", "searches for saddles and their ends with a learned potential, and not DFT (136 atoms): 18 s on one shared H100.", "rev-vdW-DF2 force constants of an adsorbate by finite differences in our DFT code, 3 runs (136 atoms): 2,999 to 5,145 s each on 16 vCPUs (Intel Xeon)."]}